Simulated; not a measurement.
{"formula": "C22H28CuN2O10", "space_group": "P-1", "property": "magnetic ordering temperature, exchange couplings and magnons", "method": {"name": "r²SCAN+rVV10 fit to collinear orders' energies, with a classical Monte Carlo", "program": "The DFT code and UppASD 6.0.2", "known_error": "Our tests had too few crystals with such spins to give its error."}, "notes": ["These values belong to the calculated collinear order, which may well not be the real one, and another order would have others.", "The couplings are from the energies of collinear orders, with the relaxed crystal held. 12 runs were made, in cells of up to 126 atoms. The k-meshes have 12 points.", "This fit gave KCuF₃ five times its measured temperature, so with spins on Cu its temperatures may be far too high.", "The model leaves out anisotropy, which can hold a collinear order against a small gain.", "The Curie–Weiss temperature is much rougher than an ordering temperature, and can have the wrong sign where couplings compete.", "A coupling's neighbours are the number of such pairs that an atom of its first site has, on average.", "With the same couplings, quantum spins S would have mean-field and Curie–Weiss temperatures (S + 1)/S times as large as these classical ones.", "The remaining notes are on the crystal's structure and ground state.", "r²SCAN binds monovalent Cu in oxides too weakly against divalent Cu and the metal, by about 0.1 eV for each Cu atom in our test against measurement. So it makes Cu₂O unstable against CuO and Cu, though the real one is stable.", "Without a U, the gap in r²SCAN+rVV10 of a compound with moments on an open d shell can be several times too narrow.", "r²SCAN+rVV10 can choose the wrong magnetic order, or give one to a crystal that really has none."], "caution": "Some of these results are doubtful; see the notes after them.", "structure": {"cell": {"a": 7.589, "b": 8.133, "c": 9.216, "alpha": 85.28, "beta": 89.02, "gamma": 79.92}, "sites": [["N", "2i", 0.3308, 0.5229, 0.8794], ["H", "2i", 0.019, 0.4699, 0.3084], ["H", "2i", 0.067, 0.2746, 0.2342], ["H", "2i", 0.1813, 0.4126, 0.0372], ["H", "2i", 0.2193, 0.3035, 0.8785], ["H", "2i", 0.227, 0.3352, 0.3489], ["H", "2i", 0.2349, 0.1827, 0.5872], ["H", "2i", 0.2959, 0.777, 0.8391], ["H", "2i", 0.3969, 0.2932, 1.0026], ["H", "2i", 0.425, 0.4287, 0.682], ["H", "2i", 0.4071, 0.5701, 0.186], ["H", "2i", 0.4953, 0.0465, 0.3215], ["H", "2i", 0.4375, 0.1456, 0.7504], ["H", "2i", 0.4869, 0.6205, 0.7174], ["H", "2i", 0.5283, 0.0368, 0.128], ["Cu", "1a", 0, 0, 0], ["C", "2i", -0.0007, 0.1156, 0.6993], ["C", "2i", 0.0036, 0.2601, 0.4593], ["C", "2i", 0.0848, 0.3396, 0.3308], ["C", "2i", 0.092, 0.1876, 0.5801], ["C", "2i", 0.1892, 0.8822, 0.3163], ["C", "2i", 0.2481, 0.6763, 0.9072], ["C", "2i", 0.2775, 0.8081, 0.4491], ["C", "2i", 0.2794, 0.3746, 0.9538], ["C", "2i", 0.2896, 0.9605, 0.2055], ["C", "2i", 0.4671, 0.4991, 0.7675], ["C", "2i", 0.48, 0.9771, 0.2271], ["O", "2i", 0.0922, 0.052, 0.8097], ["O", "2i", 0.1279, 0.7063, 0.9985], ["O", "2i", 0.1738, 0.7345, 0.5556], ["O", "2i", 0.2248, 0.0218, 0.0841], ["O", "2i", 0.4331, 0.7976, 0.4836]], "relaxed_in": "r²SCAN+rVV10", "starting_structure": "a measured one from the Crystallography Open Database"}, "values": {"curie_temperature_K": null, "mean_field_temperature_K": null, "curie_weiss_temperature_K": -0.91, "model_keeps_the_order": false, "magnon_bandwidth_meV": null, "mean_spins_with_what_they_induce_μB": {"Cu": 1.0}, "chief_couplings": [{"pair": "Cu–Cu", "distance_Å": 7.59, "neighbours": 2, "J_meV": -0.12}, {"pair": "Cu–Cu", "distance_Å": 9.22, "neighbours": 2, "J_meV": 0.0}]}, "ground_state": {"method": "r²SCAN+rVV10", "program": "dft", "energy_above_hull_meV_per_atom": 193, "magnetic_order": "ferromagnetic", "kind_of_order_is_decided_in_this_method": false}, "notes_on_the_results": {"notes": ["They are fitted to E = −Σ J e·e over pairs of unit vectors, so a positive J favours parallel spins. There are 3 couplings, out to 9.2 Å, which take in those of longer bonds. Of the couplings, 1 is too small to tell from none, and taken as none. The fit misses the energies by 0.00 meV per spin, where those energies span 0.24 meV per spin. One of the orders lies 0.24 meV per spin below the calculated order.", "All of one atom's couplings add up to: Cu −0.23 meV.", "Cooled in UppASD, the model ends in a spiral or canted state, 0.24 meV per spin below this order. In that state the Cu–Cu pairs at 7.59 Å that are parallel in this order have a mean cosine of −1.00.", "In a classical Monte Carlo (UppASD) the cooled state orders at 0.05 K, against 0.91 K in mean field. Since that state isn't the collinear order that was calculated, neither of its temperatures is given as a value. Its couplings of over a twentieth of the strongest join the spins only into chains. The Monte Carlo's figure then rests on what little holds the order together, and on the shape of the sample that was simulated, so it isn't given as a value. Whether and where the real crystal orders would also depend on quantum fluctuations and on the anisotropy, which is left out.", "The remaining notes are on the crystal's structure and ground state.", "Its volume ends 7% smaller than in the measured structure from which it began. The calculation leaves out thermal and zero-point expansion.", "The magnetic order is undecided, since the lowest states are too close to rank with confidence. The spins lie 7.6 Å or more apart and hardly couple, so they would be paramagnetic at all but the lowest temperatures."]}, "run_times": {"this_property": ["r²SCAN+rVV10 single point, 12 runs (126 atoms, 12 k-points, spin-polarised): 15 to 32 s each on 16 vCPUs (AMD EPYC), summing to 4.4 min.", "UppASD, classical Heisenberg Monte Carlo temperature scan with the model's ground state (1 spin and 2 couplings per cell, supercells of some thousands of spins): 30 s on 16 vCPUs (Intel Xeon).", "Together these used 79 vCPU-minutes."]}}